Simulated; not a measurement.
{"formula": "Rb2KAsO4", "space_group": "I-42m", "property": "spin–orbit splittings at the band edges", "method": {"name": "r²SCAN with spin–orbit coupling", "program": "dft", "known_error": "In our tests on 11 semiconductors with no atom heavier than tellurium, r²SCAN's split-off energies were typically 5% under the measured ones (in Carrier and Wei, arXiv:cond-mat/0403409), while its gaps are usually too narrow, and its spin splittings have had only one test against measurement (Sakano et al., arXiv:1205.3005)."}, "notes": ["The bands, and so the gap, were made self-consistent with spin–orbit coupling, with no atom moved.", "Coordinates of k are in the reciprocal axes of the conventional cell.", "The remaining notes are on the crystal's structure and ground state.", "The gap in r²SCAN is typically 20 to 30% too narrow, by our tests."], "values": {"r²SCAN_gap_without_the_coupling_eV": 3.75, "r²SCAN_gap_with_the_coupling_eV": 3.75, "valence_top_at": "zone-boundary point k = (0.5, 0.5, 0)", "conduction_bottom_at": "Γ", "valence_spin_splitting_meV": 0, "valence_spin_splitting_coefficient_α_eV_Å": "under 0.05", "conduction_spin_splitting_meV": 0, "conduction_spin_splitting_coefficient_α_eV_Å": "under 0.05"}, "structure": {"cell": {"a": 6.866, "c": 6.98}, "sites": [["Rb", "4d", 0, 0.5, 0.25], ["K", "2a", 0, 0, 0], ["As", "2b", 0, 0, 0.5], ["O", "8i", 0.1426, 0.1426, 0.3582]], "relaxed_in": "r²SCAN", "starting_structure": "a calculated one from the Open Quantum Materials Database"}, "ground_state": {"method": "r²SCAN", "program": "dft", "energy_above_hull_meV_per_atom": 86, "magnetic_order": "none"}, "notes_on_the_results": {"notes": ["Without the coupling, neither edge is a threefold level that lies clear of the other bands, so no split-off energy is given.", "Spins at the valence edge: the band's two branches lie within 1 meV of each other. Near the zone-boundary point k = (0.5, 0.5, 0) they have no splitting that is linear in k, or one with a coefficient under 0.05 eV Å. The fit gives about 0.012, which is too small to be resolved here.", "Spins at the conduction edge: the band's two branches lie within 1 meV of each other. Near Γ they have no splitting that is linear in k, or one with a coefficient under 0.05 eV Å."]}, "run_times": {"this_property": ["r²SCAN+SOC single point with band energies (8 atoms, 4×4×4 k-mesh, with a search for the band edges over many further k-points): 16 s on 16 vCPUs (Intel Xeon)."]}}